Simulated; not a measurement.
{"formula": "In2Bi", "space_group": "P6_3/mmc", "property": "phonon-limited electrical resistivity", "method": {"name": "An attempt at harmonic phonons and their coupling to the electrons by linear response in r²SCAN, without spin–orbit coupling", "program": "dft", "known_error": "In our tests, several metals that have been made had an imaginary phonon in PBEsol, and of the 48 that didn't, three had one in r²SCAN."}, "notes": ["The second relaxation and the linear response have no dispersion forces."], "caution": "The crystal's structure or ground state is in some doubt; see the notes after the results.", "structure": {"cell": {"a": 5.494, "c": 6.492}, "sites": [["In", "2a", 0, 0, 0], ["In", "2c", "1/3", "2/3", 0.25], ["Bi", "2d", "1/3", "2/3", 0.75]], "relaxed_in": "r²SCAN+rVV10", "starting_structure": "a calculated one from the Materials Project"}, "values": {"resistivity_300K_microohm_cm": null}, "ground_state": {"method": "r²SCAN+rVV10", "program": "dft", "energy_above_hull_meV_per_atom": 48, "magnetic_order": "none"}, "notes_on_the_results": {"notes": ["No value is given. In r²SCAN it has an imaginary harmonic phonon, of 2.7i meV at Γ. The crystal may distort, or be held by its atoms' own motion, or the functional may be wrong. A mode this small can also come from too few k-points. In that phonon, In has 78% of the atoms' mean square displacement and Bi 22%. That displacement is 100% along c. Of the mean square motion between In and its nearest neighbours (In and Bi), 22% is along the bonds and the rest across them. For the linear response, the crystal was first relaxed again in r²SCAN, where its volume is 2.5% larger. Spin–orbit coupling is left out, which may matter with Bi.", "The remaining notes are on the crystal's structure and ground state.", "Only estimates put some other structures of this formula higher, so one may still be lower. They rest on stored DFT results in the DFT code's r²SCAN, shifted by a fit to the scale of the DFT code's r²SCAN+rVV10. Only the shift depends on structures that a learned potential relaxed."]}, "run_times": {"this_property": ["r²SCAN single point (6 atoms, 100 k-points): 6 s on 4 vCPUs (AMD EPYC).", "r²SCAN relaxation (6 atoms, 294 k-points, 5 steps): 14 s on 4 vCPUs (AMD EPYC).", "r²SCAN relaxation (6 atoms, 648 k-points, 4 steps): 7 s on 16 vCPUs (AMD EPYC).", "r²SCAN DFPT electron–phonon coupling with its ground state, Boltzmann resistivity and Eliashberg equations, stopped early after an imaginary phonon (6 atoms, 6×6×6 k-mesh, 2×2×2 q-mesh): 1.7 min on 16 vCPUs (AMD EPYC).", "Together these used 31 vCPU-minutes."]}}